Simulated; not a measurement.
{"material": "Ta(110) on N-ended Ti₃AlN(111) (antiperovskite structure)", "family": "metal films on conducting carbides and nitrides", "design": {"metal": "Ta(110)", "substrate": "Ti3AlN(111):N"}, "interface": "Ta(110) on N-ended Ti₃AlN(111) (antiperovskite structure)", "metal_structure": "bcc", "model": "A clean film on a clean face, at 0 K. It is strained to a common cell with at least six of its atoms to a layer, and never to a smaller one or a multiple of that, even where the two lattices match, so it usually meets the face at many different sites. The work of adhesion is the work to part them, or twice the metal's surface energy if that is less. The contact angle follows from it by the Young–Dupré equation.", "method": "r²SCAN+rVV10 with PAW at 450 eV, in the DFT code. The learned potential PET-MAD searched for the face's reconstruction and the film's placing, and DFT relaxed the lowest that it found, with the ceramic's lower half held and the film's outer layers rigid. There is no dipole correction. Each material's crystal and surface energy, and an insulator's band edges, were calculated once beforehand, and aren't among this design's timed runs.", "check_against_measurements": {"summary": "The work of adhesion was compared with published wetting, mostly read at second hand (Samsonov 1980, Xiao 1996, Nicholas 1998, Frage 2002, and others). Nearly all is of liquid drops, whose works were divided by 0.78, the median ratio of the liquids' measured tensions to the calculated surface energies. Only six pairs on these crystals were scored, too few for a verdict. Changes between Ag, Cu, Co and Ni on TiN were 0.89 J/m² off, against 1.68 for predicting none. The one change of substrate was 2.7 J/m² off, against a single doubtful angle for Co on ZrN, so the least change is supported only for a change of metal. On TiN and TiC, Ag, Cu, Co and Sn came out 0.5 to 1.2 J/m² too high. Pairs that reacted in the laboratory or were disputed were left out, though some are allowed here, such as Co on TiC. The angle was not scored, and the height is unchecked. Those six are all on the rock salt structure. Two that were found later, Cu on Mo₂C and Ag on Ti₂SnC, were missed by 0.1 and 0.2 J/m². The second was calculated to wet fully, so its value is just twice silver's surface energy. The other structures are unchecked, as are films of Sb, Bi and compounds.", "properties": {"work of adhesion": {"bar": "missed, with an error in a change of 1.30 J/m² where at most 0.45 was allowed, on 4 independent changes where 8 were needed", "least_change_taken_as_resolved": "1.5 J/m²"}}}, "warnings": ["This face's ending names its highest atoms, or an ionic crystal's highest cation, which needn't make up its whole outer plane."], "work_of_adhesion_J_per_m2": 4.63, "work_to_part_J_per_m2": 4.63, "work_to_part_before_sides_relax_J_per_m2": 5.48, "work_to_part_by_PET_MAD_J_per_m2": 4.3, "given_back_as_sides_relax_J_per_m2": {"film": 0.23, "ceramic": 0.61}, "contact_angle_degrees": 52, "metal_surface_energy_J_per_m2": 2.86, "ceramic_surface_energy_mean_of_both_faces_J_per_m2": 2.46, "first_layer_above_highest_ceramic_atom_angstrom": 1.29, "first_layer_to_nearest_ceramic_atom": {"Ta–Ti": {"least_angstrom": 2.8, "mean_angstrom": 2.9, "film_atoms": 12, "film_atoms_near_the_least": 12, "near_means_within_angstrom": 0.35}, "Ta–Al": {"least_angstrom": 2.74, "mean_angstrom": 3.19, "film_atoms": 12, "film_atoms_near_the_least": 7, "near_means_within_angstrom": 0.35}, "Ta–N": {"least_angstrom": 2.02, "mean_angstrom": 2.47, "film_atoms": 12, "film_atoms_near_the_least": 9, "near_means_within_angstrom": 0.35}}, "in_the_top_angstrom_of_a_cell_of_the_bare_face": "1 N, 3 Ti and 1 Al", "area_angstrom2": 87.5, "film_principal_strains": [0.017, -0.0658], "angle_as_laid_between_film_shortest_in_plane_bond_and_face_shortest_repeat_degrees": 0.0, "k_mesh": [5, 2, 1], "crystals": ["Ti₃AlN is indexed in Pm-3m, with a = 4.105 Å, as DFT relaxed it. It started from the Materials Project's entry mp-10675, which PET-MAD relaxed first."], "structure_relaxed_by_PET_MAD": {"cell_angstrom": [[5.805, 0.0, 0.0], [-2.902, 15.082, 0.0], [0.0, 0.0, 27.967]], "elements": ["Ti", "Ti", "Ti", "Ti", "Ti", "Ti", "Ti", "Ti", "Ti", "Al", "Al", "Al", "N", "N", "N", "Ti", "Ti", "Ti", "Ti", "Ti", "Ti", "Ti", "Ti", "Ti", "Al", "Al", "Al", "N", "N", "N", "Ti", "Ti", "Ti", "Ti", "Ti", "Ti", "Ti", "Ti", "Ti", "Al", "Al", "Al", "N", "N", "N", "Ti", "Ti", "Ti", "Ti", "Ti", "Ti", "Ti", "Ti", "Ti", "Al", "Al", "Al", "N", "N", "N", "Ta", "Ta", "Ta", "Ta", "Ta", "Ta", "Ta", "Ta", "Ta", "Ta", "Ta", "Ta", "Ta", "Ta", "Ta", "Ta", "Ta", "Ta", "Ta", "Ta", "Ta", "Ta", "Ta", "Ta", "Ta", "Ta", "Ta", "Ta", "Ta", "Ta", "Ta", "Ta", "Ta", "Ta", "Ta", "Ta", "Ta", "Ta", "Ta", "Ta", "Ta", "Ta", "Ta", "Ta", "Ta", "Ta", "Ta", "Ta"], "positions_angstrom": [[-0.003, 11.725, 5.724], [-0.003, 1.67, 5.724], [2.899, 6.698, 5.724], [1.448, 14.24, 5.719], [1.448, 4.186, 5.719], [-1.454, 9.213, 5.719], [-1.456, 14.24, 5.721], [4.349, 4.186, 5.721], [1.447, 9.213, 5.721], [2.9, 11.726, 5.5], [2.9, 1.672, 5.5], [-0.003, 6.699, 5.5], [-0.002, 13.405, 6.836], [-0.002, 3.35, 6.836], [2.901, 8.377, 6.836], [2.902, 10.059, 8.025], [2.902, 0.004, 8.025], [-0.001, 5.032, 8.025], [-1.456, 12.564, 8.024], [4.348, 2.51, 8.024], [1.446, 7.537, 8.024], [1.455, 12.564, 8.024], [1.455, 2.509, 8.024], [-1.448, 7.536, 8.024], [-0.001, 10.053, 7.974], [2.901, 15.08, 7.974], [2.901, 5.026, 7.974], [2.902, 11.73, 9.207], [2.902, 1.676, 9.207], [0.0, 6.703, 9.207], [2.966, 13.434, 10.34], [2.82, 3.368, 10.372], [0.006, 8.362, 10.405], [1.485, 10.892, 10.386], [1.43, 0.902, 10.406], [4.317, 5.848, 10.408], [-1.418, 10.904, 10.421], [4.313, 0.824, 10.446], [1.4, 5.879, 10.406], [0.053, 13.394, 10.362], [-0.071, 3.349, 10.405], [2.929, 8.373, 10.373], [0.055, 10.045, 11.592], [2.993, 15.103, 11.596], [2.734, 5.031, 11.609], [0.267, 11.639, 12.852], [-0.2, 1.565, 12.945], [2.909, 6.663, 12.838], [1.664, 14.113, 12.667], [1.288, 4.105, 12.887], [-1.286, 9.163, 12.848], [-1.254, 14.15, 12.704], [4.136, 4.142, 12.682], [1.574, 9.216, 12.685], [3.141, 11.706, 12.804], [2.704, 1.6, 12.842], [-0.027, 6.665, 12.832], [0.346, 13.418, 13.937], [-0.49, 3.349, 13.979], [2.892, 8.426, 13.932], [6.417, 2.644, 15.509], [9.288, 2.743, 15.208], [8.165, 5.181, 15.329], [7.077, 7.68, 15.188], [5.909, 10.139, 15.353], [4.844, 12.632, 15.32], [3.845, 15.155, 15.241], [5.272, 5.155, 15.216], [4.208, 7.644, 15.358], [8.817, 10.144, 15.239], [7.764, 12.657, 15.234], [6.776, 15.16, 15.201], [5.106, 1.35, 17.699], [8.035, 1.376, 17.681], [7.152, 3.93, 17.77], [6.119, 6.416, 17.686], [5.075, 8.909, 17.74], [4.032, 11.397, 17.732], [3.066, 13.905, 17.688], [10.061, 3.894, 17.716], [9.025, 6.407, 17.715], [7.974, 8.91, 17.705], [6.942, 11.428, 17.696], [5.968, 13.931, 17.698], [6.063, 2.626, 20.137], [8.965, 2.626, 20.137], [7.998, 5.14, 20.137], [7.03, 7.654, 20.137], [6.063, 10.167, 20.137], [5.095, 12.681, 20.137], [4.128, 15.194, 20.137], [5.095, 5.14, 20.137], [4.128, 7.654, 20.137], [8.965, 10.167, 20.137], [7.998, 12.681, 20.137], [7.03, 15.194, 20.137], [5.095, 1.37, 22.467], [7.998, 1.37, 22.467], [7.03, 3.883, 22.467], [6.063, 6.397, 22.467], [5.095, 8.91, 22.467], [4.128, 11.424, 22.467], [3.16, 13.938, 22.467], [9.933, 3.883, 22.467], [8.965, 6.397, 22.467], [7.998, 8.91, 22.467], [7.03, 11.424, 22.467], [6.063, 13.938, 22.467]]}, "structure_relaxed_by_DFT": {"cell_angstrom": [[5.805, 0.0, 0.0], [-2.902, 15.082, 0.0], [0.0, 0.0, 27.967]], "elements": ["Ti", "Ti", "Ti", "Ti", "Ti", "Ti", "Ti", "Ti", "Ti", "Al", "Al", "Al", "N", "N", "N", "Ti", "Ti", "Ti", "Ti", "Ti", "Ti", "Ti", "Ti", "Ti", "Al", "Al", "Al", "N", "N", "N", "Ti", "Ti", "Ti", "Ti", "Ti", "Ti", "Ti", "Ti", "Ti", "Al", "Al", "Al", "N", "N", "N", "Ti", "Ti", "Ti", "Ti", "Ti", "Ti", "Ti", "Ti", "Ti", "Al", "Al", "Al", "N", "N", "N", "Ta", "Ta", "Ta", "Ta", "Ta", "Ta", "Ta", "Ta", "Ta", "Ta", "Ta", "Ta", "Ta", "Ta", "Ta", "Ta", "Ta", "Ta", "Ta", "Ta", "Ta", "Ta", "Ta", "Ta", "Ta", "Ta", "Ta", "Ta", "Ta", "Ta", "Ta", "Ta", "Ta", "Ta", "Ta", "Ta", "Ta", "Ta", "Ta", "Ta", "Ta", "Ta", "Ta", "Ta", "Ta", "Ta", "Ta", "Ta"], "positions_angstrom": [[-0.003, 11.725, 5.724], [-0.003, 1.67, 5.724], [2.899, 6.698, 5.724], [1.448, 14.24, 5.719], [1.448, 4.186, 5.719], [-1.454, 9.213, 5.719], [-1.456, 14.24, 5.721], [4.349, 4.186, 5.721], [1.447, 9.213, 5.721], [2.9, 11.726, 5.5], [2.9, 1.672, 5.5], [-0.003, 6.699, 5.5], [-0.002, 13.405, 6.836], [-0.002, 3.35, 6.836], [2.901, 8.377, 6.836], [2.902, 10.059, 8.025], [2.902, 0.004, 8.025], [-0.001, 5.032, 8.025], [-1.456, 12.564, 8.024], [4.348, 2.51, 8.024], [1.446, 7.537, 8.024], [1.455, 12.564, 8.024], [1.455, 2.509, 8.024], [-1.448, 7.536, 8.024], [-0.001, 10.053, 7.974], [2.901, 15.08, 7.974], [2.901, 5.026, 7.974], [2.902, 11.73, 9.207], [2.902, 1.676, 9.207], [0.0, 6.703, 9.207], [2.969, 13.434, 10.337], [2.817, 3.372, 10.361], [0.023, 8.37, 10.4], [1.483, 10.903, 10.384], [1.42, 0.922, 10.396], [4.331, 5.841, 10.417], [-1.42, 10.898, 10.408], [4.299, 0.833, 10.461], [1.41, 5.895, 10.405], [0.046, 13.398, 10.372], [-0.065, 3.348, 10.41], [2.932, 8.371, 10.384], [0.052, 10.052, 11.568], [2.999, 15.103, 11.57], [2.73, 5.024, 11.586], [0.224, 11.667, 12.821], [-0.165, 1.567, 12.924], [2.922, 6.653, 12.828], [1.658, 14.124, 12.656], [1.304, 4.104, 12.873], [-1.278, 9.156, 12.833], [-1.28, 14.167, 12.712], [4.151, 4.145, 12.667], [1.582, 9.239, 12.692], [3.114, 11.713, 12.791], [2.729, 1.612, 12.813], [-0.028, 6.666, 12.837], [0.323, 13.443, 13.92], [-0.471, 3.335, 13.965], [2.901, 8.416, 13.923], [6.476, 2.602, 15.464], [9.322, 2.762, 15.174], [8.187, 5.16, 15.276], [7.092, 7.673, 15.172], [5.935, 10.135, 15.281], [4.842, 12.62, 15.296], [3.722, 15.097, 15.225], [5.29, 5.121, 15.196], [4.231, 7.625, 15.332], [8.859, 10.152, 15.207], [7.779, 12.69, 15.192], [6.693, 15.169, 15.193], [5.114, 1.35, 17.679], [8.04, 1.353, 17.675], [7.136, 3.904, 17.734], [6.108, 6.41, 17.667], [5.088, 8.913, 17.701], [4.04, 11.4, 17.7], [3.055, 13.901, 17.685], [10.038, 3.892, 17.695], [9.014, 6.401, 17.682], [7.985, 8.913, 17.677], [6.95, 11.43, 17.67], [5.965, 13.916, 17.695], [6.058, 2.628, 20.077], [8.96, 2.628, 20.077], [7.993, 5.142, 20.077], [7.025, 7.655, 20.077], [6.058, 10.169, 20.077], [5.09, 12.682, 20.077], [4.123, 15.196, 20.077], [5.09, 5.142, 20.077], [4.123, 7.655, 20.077], [8.96, 10.169, 20.077], [7.993, 12.682, 20.077], [7.025, 15.196, 20.077], [5.09, 1.371, 22.407], [7.993, 1.371, 22.407], [7.025, 3.885, 22.407], [6.058, 6.398, 22.407], [5.09, 8.912, 22.407], [4.123, 11.426, 22.407], [3.156, 13.939, 22.407], [9.928, 3.885, 22.407], [8.96, 6.398, 22.407], [7.993, 8.912, 22.407], [7.025, 11.426, 22.407], [6.058, 13.939, 22.407]]}, "notes_on_the_results": {"warnings": ["The ceramic's top, from which the height is taken, is at its highest N, and 0.31 Å above the bare face's. Of the atoms in its outer 1 Å, 3 of 3 N have risen by 0.26 to 0.31 Å, 1 of 3 Al has risen by 0.12 Å and 4 of 9 Ti have sunk by 0.13 to 0.18 Å. The rest have kept their heights within 0.1 Å."]}, "run_times": ["search of a film's placings with PET-MAD (108 atoms): 116 s on 16 vCPUs (AMD EPYC).", "r²SCAN+rVV10 relaxation of a slab, 5 runs (48 to 108 atoms): 34 to 566 s each on 16 vCPUs (AMD EPYC, Intel Xeon)."]}